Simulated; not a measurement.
{"formula": "In2Te2Se", "space_group": "I4_1md", "property": "band gap", "method": {"name": "HSE06, without phonons or spin–orbit coupling, but for the values that name the coupling", "program": "dft", "known_error": "In our tests on 150 semiconductors to which it gave 1 to 4 eV, HSE06 missed the measured gap by 0.3 eV on average, and was up to about 1 eV too narrow in ionic ones."}, "notes": ["The change that spin–orbit coupling makes to the gap is from HSE06 made self-consistent with it.", "In our tests on 16 gaps under 4 eV, HSE06 with the coupling was 0.2 eV narrower than measured on average, and it can be 1 eV narrower in an ionic crystal."], "structure": {"cell": {"a": 7.917, "c": 12.769}, "sites": [["In", "8b", 0, 0.2413, 0], ["Te", "8b", 0, 0.2371, 0.2191], ["Se", "4a", 0, 0, 0.6315]], "relaxed_in": "r²SCAN+rVV10", "starting_structure": "a calculated one from the Alexandria database"}, "values": {"band_gap_eV": 1.91, "gap_type": "direct", "valence_top_at": "Γ", "conduction_bottom_at": "Γ", "least_direct_gap_eV": 1.91, "band_gap_with_spin_orbit_eV": 1.75, "least_direct_gap_with_spin_orbit_eV": 1.75}, "ground_state": {"method": "r²SCAN+rVV10", "program": "dft", "energy_above_hull_meV_per_atom": 83, "band_gap_eV": 1.49, "band_gap_with_spin_orbit_eV": 1.35, "magnetic_order": "none"}, "run_times": {"this_property": ["HSE06 single point with band energies (10 atoms, 75 k-points, bands at 2 k-points): 1.8 min on 16 vCPUs (AMD EPYC).", "HSE06 single point (10 atoms, 16 k-points): 14 s on 16 vCPUs (AMD EPYC).", "HSE06+SOC single point (10 atoms, 16 k-points): 1.7 min on 16 vCPUs (AMD EPYC).", "Together these used 60 vCPU-minutes."]}}